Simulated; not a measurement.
{"formula": "CoInSn2Te", "space_group": "P4/mmm", "property": "Bader charges", "method": {"name": "r²SCAN+rVV10, with Bader's analysis of the density", "program": "our DFT code", "known_error": "In our tests on over 100 crystals, our DFT code's and VASP's mean charges of an element differed by 0.01 e in the median, and by about 0.3 e at most, in perchlorates, where our DFT code's match a calculation with all the electrons."}, "notes": ["A Bader charge is not an oxidation state: in a salt it's usually smaller, and in an alloy it also counts how the atoms share the space.", "Our own script averages the atoms' charges, and gives any maximum of the density on a bond between two like atoms of a non-metal or metalloid to those atoms.", "Electrons between the atoms, as in an electride, count as an atom's unless the density has a maximum there.", "The values leave out spin–orbit coupling.", "The remaining notes are on the crystal's structure and ground state.", "r²SCAN puts the magnetic metals Cr, Fe and Co too low in energy beside many of their compounds, so this crystal's energy above the hull may be too high."], "values": {"mean_charges_e": {"Co": -0.57, "In": 0.49, "Sn": 0.48, "Te": -0.89}, "mean_basin_volumes_Å3": {"Co": 14.8, "In": 21.9, "Sn": 23.5, "Te": 37.4}}, "structure": {"cell": {"a": 4.908, "c": 5.029}, "sites": [["Co", "1a", 0, 0, 0], ["In", "1b", 0, 0, 0.5], ["Sn", "2f", 0, 0.5, 0], ["Te", "1d", 0.5, 0.5, 0.5]], "relaxed_in": "r²SCAN+rVV10", "starting_structure": "a calculated one from the Alexandria database"}, "ground_state": {"method": "r²SCAN+rVV10", "program": "our DFT code", "energy_above_hull_meV_per_atom": 113, "magnetic_order": "none"}, "run_times": {"this_property": ["Our DFT code, r²SCAN+rVV10 single point with Bader charges (5 atoms, 686 k-points): 23 s on 4 vCPUs (Intel Xeon)."]}}